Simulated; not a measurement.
{"formula": "Y5N", "space_group": "R-3m", "property": "relaxed structure and formation energy", "method": {"name": "r²SCAN", "program": "dft", "known_error": "On alloys and other crystals with few anions or none in our tests, it missed measured formation enthalpies by 0.05 eV per atom and volumes by 1.5% on average. Its competing phases and elements may have used any of our builds. Put on one zero, their energies agreed within 0.13 meV per atom in nine of ten, but about one magnetic run in fifty ended in another state."}, "notes": ["A learned potential took the relaxation's first steps, and DFT finished it. No distortion of lower symmetry was looked for, except any that an order of spins or orbitals brings, so the crystal may be unstable against one.", "The hull is built from a list of measured and predicted phases of these elements, in the same method. Most of those were relaxed by a learned potential and then loosely by DFT, which in a few left the potential's cell as it was.", "In our tests the cohesive energies of 22 transition metals missed by 0.4 eV per atom on average, and a compound carries its elements' errors in proportion.", "The states at the Fermi level are averaged over about 0.1 eV.", "A label such as Y1 counts that element's sites, in the structure's order.", "The formation energy is relative to hcp Y (ferromagnetic in r²SCAN, unlike the real metal; the moments lower that metal by about 40 meV per Y atom) and N₂ molecules.", "Our list of phases has no other structure of this formula, so none was compared.", "r²SCAN can give a metal moments that are too large, or that the real one lacks, and can choose the wrong order."], "caution": "Some of these results are doubtful; see the notes after them.", "structure": {"cell": {"a": 3.547, "c": 44.888}, "sites": [["Y", "3a", 0, 0, 0], ["Y", "6c", 0, 0, 0.1961], ["Y", "6c", 0, 0, 0.3988], ["N", "3b", 0, 0, 0.5]], "relaxed_in": "r²SCAN", "before_relaxation": {"source": "a calculated one, made by putting other elements into a structure from the Materials Project or the Crystallography Open Database and relaxing it with the learned potential PET-OMat", "space_group": "R-3m", "cell": {"a": 3.514, "c": 44.653}, "sites": [["Y", "3a", 0, 0, 0], ["Y", "6c", 0, 0, 0.1967], ["Y", "6c", 0, 0, 0.3986], ["N", "3b", 0, 0, 0.5]]}}, "values": {"formation_energy_eV_per_atom": -0.584, "energy_above_hull_meV_per_atom": 69, "cohesive_energy_eV_per_atom": 4.82, "band_gap_eV": 0.0, "states_at_fermi_level_per_eV_per_atom": 0.7, "unenhanced_sommerfeld_coefficient_mJ_per_K2_per_mol_of_atoms": 1.65, "density_g_per_cm3": 4.67, "volume_Å3_per_atom": 27.17, "magnetic_order": "ferrimagnetic", "kind_of_order_is_decided_in_this_method": true, "net_moment_μB_per_formula_unit": 0.62, "dimensions_of_bonding": 3, "is_polar": false, "nearest_neighbours_Å": {"Y–N": 2.44, "Y–Y": 3.34}, "neighbours": {"Y1": "12 Y (6 at 3.55 and 6 at 3.58 Å) [cuboctahedron]", "Y2": "3 N at 2.44 Å and 12 Y (3 at 3.34, 6 at 3.55 and 3 at 3.82 Å)", "Y3": "12 Y (6 at 3.55, 3 at 3.58 and 3 at 3.82 Å) [cuboctahedron]", "N": "6 Y at 2.44 Å [NY₆ octahedron, angles 87 to 93°]"}, "lowest_mixture_of_other_formulas": [{"formula": "Y", "share_of_atoms": 0.667}, {"formula": "YN", "space_group": "Fm-3m", "share_of_atoms": 0.333, "formation_energy_eV_per_atom": -1.959, "structure_is_from": "the Materials Project"}], "energy_above_that_mixture_meV_per_atom": 69}, "notes_on_the_results": {"notes": ["Through its 3 N, Y2 shares edges with 3 Y, and corners with 9 Y (Y–N–Y 93 to 180°).", "In its magnetic order, a distortion shifts atoms by up to 0.02 Å, which is averaged out in the structure that is given."]}, "run_times": {"relaxation_and_ground_state": ["r²SCAN single point, 13 runs (6 atoms): from 7 s (200 k-points, light settings) to 80 s (675 k-points, spin-polarised) on 4 vCPUs (AMD EPYC), summing to 6.7 min.", "r²SCAN single point, 4 runs (spin-polarised, light settings): from 14 s to 35 s (both of those: 12 atoms, 100 k-points) on 16 vCPUs (AMD EPYC), summing to 89 s.", "r²SCAN relaxation, 8 runs (6 atoms): from 9 s (675 k-points, 5 steps) to 61 s (242 k-points, spin-polarised, 5 steps) on 16 vCPUs, summing to 4.6 min.", "r²SCAN single point (12 atoms, 100 k-points, spin-polarised, light settings): 60 s on 4 vCPUs (AMD EPYC).", "r²SCAN single point (24 atoms, 400 k-points, spin-polarised, light settings): 17 min on 16 vCPUs (AMD EPYC).", "r²SCAN single point with band energies (6 atoms, 675 k-points, bands at 160 k-points, spin-polarised): 38 s on 16 vCPUs (AMD EPYC).", "Together these used 6.7 vCPU-hours."]}}